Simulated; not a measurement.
{"formula": "K3FeV2O8", "space_group": "P-3m1", "property": "magnetic ground state among collinear orders", "method": {"name": "r²SCAN+U (U = 2.5 eV on Fe and 1 eV on V)", "program": "dft", "known_error": "On oxides and halides with a U in our tests, it told rightly whether a magnet has a net moment or is an antiferromagnet in 158 of 184, missed measured ordered moments by 0.3 μB on average, and gave an order to 10 of 11 that really have none. Its competing phases and elements may have used any of our builds. Put on one zero, their energies agreed within 0.13 meV per atom in nine of ten, but about one magnetic run in fifty ended in another state."}, "notes": ["The moments are spins alone, and a site's is that within a sphere whose radius is about 0.4 of its atom's shortest bond.", "A label such as O2 counts that element's sites, in the structure's order.", "In our tests on oxides, the gap in r²SCAN with a U missed measured ones by 0.5 eV on average, and was about as often too wide as too narrow."], "caution": "Some of these results are doubtful; see the notes after them.", "structure": {"cell": {"a": 5.654, "c": 7.372}, "sites": [["K", "1a", 0, 0, 0], ["K", "2d", "1/3", "2/3", 0.3154], ["Fe", "1b", 0, 0, 0.5], ["V", "2d", "1/3", "2/3", 0.7437], ["O", "2d", "1/3", "2/3", 0.967], ["O", "6i", 0.1671, 0.8329, 0.662]], "relaxed_in": "r²SCAN+U (U = 2.5 eV on Fe and 1 eV on V)", "starting_structure": "a guess, made by putting other elements into another crystal's structure, and relaxing or resizing it with learned potentials"}, "values": {"magnetic_order": "ferromagnetic", "kind_of_order_is_decided_in_this_method": false, "net_moment_μB_per_formula_unit": 5.0, "magnetisation_T": 0.29, "site_moments_μB": {"Fe": 4.05, "V": 0.05, "O2": 0.07}}, "ground_state": {"method": "r²SCAN+U", "program": "dft", "energy_above_hull_meV_per_atom": 0}, "notes_on_the_results": {"notes": ["The lowest orders that were compared lie within 1 meV per magnetic atom of each other, so in this method the crystal would order only below about 10 K, if at all, unless other pairs of spins couple more strongly.", "The magnetic order is undecided, since the lowest states are too close to rank with confidence. One of them has opposed spins and no net moment, and the values are for another.", "This is the lowest state found from five collinear starts. With the full k-points, and relaxed only where that promised a gain, the best other state, in which the share of Fe–Fe pairs that are opposed is 2/3 at 5.65 Å and all at 7.37 Å, lies within 0.1 meV per Fe of it. The gap depends on the order: in r²SCAN+U and on the same k-points, another state, with opposed spins and no net moment, has a gap that is 0.17 eV wider."]}}